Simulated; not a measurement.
{"formula": "C18H26N2O10P2", "space_group": "P-1", "property": "band gap", "method": {"name": "HSE06, without phonons or spin–orbit coupling, but for the values that name the coupling", "program": "dft", "known_error": "In our tests on crystals of molecules or rare-gas atoms, HSE06's gap was 2 to 4.6 eV narrower than our G₀W₀'s and 3.8 narrower than one measured band gap, though 0.3 above one edge of absorption."}, "notes": ["Coordinates of k are in the reciprocal axes of the conventional cell."], "values": {"band_gap_eV": 4.66, "gap_type": "indirect", "valence_top_at": "zone-boundary point k = (0.5, −0.5, 0)", "conduction_bottom_at": "zone-boundary point k = (0, 0.5, 0)", "least_direct_gap_eV": 4.69, "least_direct_gap_at": "zone-boundary point k = (0, 0.5, 0)", "band_gap_with_spin_orbit_eV": 4.66}, "structure": {"cell": {"a": 7.482, "b": 8.622, "c": 8.642, "alpha": 72.52, "beta": 74.46, "gamma": 88.53}, "sites": [["C", "2i", -0.0115, 0.4756, 0.2655], ["C", "2i", 0.0077, 0.3107, 0.3041], ["C", "2i", 0.0974, 0.9736, 0.5067], ["C", "2i", 0.1087, 0.7933, 0.5474], ["C", "2i", 0.2368, 0.7239, 0.4412], ["C", "2i", 0.2508, 0.5574, 0.4852], ["C", "2i", 0.3021, 0.7849, 0.9112], ["C", "2i", 0.39, 0.6512, 0.842], ["C", "2i", 0.4005, 0.9522, 0.8202], ["H", "2i", 0.0708, 0.5618, 0.1513], ["H", "2i", 0.0732, 0.9672, 0.125], ["H", "2i", 0.1109, 0.2639, 0.2176], ["H", "2i", 0.1463, 0.3362, 0.672], ["H", "2i", 0.1276, 0.0124, 0.6072], ["H", "2i", 0.1564, 0.7843, 0.9084], ["H", "2i", 0.202, 0.0344, 0.3896], ["H", "2i", 0.3003, 0.7499, 0.0442], ["H", "2i", 0.3292, 0.7977, 0.3241], ["H", "2i", 0.3485, 0.4964, 0.4085], ["H", "2i", 0.3579, 0.4127, 0.8924], ["H", "2i", 0.4239, 0.9822, 0.6836], ["H", "2i", 0.4636, 0.0468, 0.1559], ["P", "2i", 0.2713, 0.1119, 0.8863], ["O", "2i", 0.1098, 0.1458, 0.806], ["O", "2i", 0.1891, 0.0424, 0.0853], ["O", "2i", 0.3093, 0.5069, 0.9384], ["O", "2i", 0.4021, 0.2567, 0.8468], ["O", "2i", 0.4836, 0.3264, 0.2865], ["N", "2i", 0.1382, 0.4627, 0.63]], "relaxed_in": "r²SCAN+rVV10", "starting_structure": "a measured one from the Crystallography Open Database"}, "ground_state": {"method": "r²SCAN+rVV10", "program": "dft", "energy_above_hull_meV_per_atom": 146, "band_gap_eV": 3.45, "magnetic_order": "none"}, "notes_on_the_results": {"notes": ["Spin–orbit coupling doesn't change the gap in r²SCAN on this structure, and so is taken not to change HSE06's."]}, "run_times": {"this_property": ["HSE06 single point with band energies (58 atoms, 12 k-points, bands at 6 k-points): 35 s on 16 vCPUs (Intel Xeon).", "r²SCAN single point, 2 runs (58 atoms): 6 s (18 k-points) and 22 s (96 k-points) on 16 vCPUs (Intel Xeon).", "r²SCAN single point with band energies, 3 runs (58 atoms, 18 k-points): from 7 s (bands at 15 k-points) to 18 s (bands at 30 k-points) on 16 vCPUs, summing to 37 s.", "r²SCAN+SOC single point with band energies (58 atoms, 18 k-points, with a search for the band edges over many further k-points): 24 s on 16 vCPUs (Intel Xeon).", "Together these used 33 vCPU-minutes.", "Of these, the runs added for a study of the band edges with spin–orbit coupling (methods run: r²SCAN, r²SCAN+SOC) used 24 vCPU-minutes.", "A calculation may also rest on runs that weren't added for it."]}}